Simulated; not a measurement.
{"step": "Ru(C6H6)(chd)* → Ru(C6H6)* + chd*", "covered_by": "chd*, 2 in the cell, or 1.3 a nm²", "abbreviations": {"chd": "1,3-cyclohexadiene, C6H8", "C6H6": "benzene, C6H6"}, "face": "Ru(0001)", "about": "Part of a network of reactions for the thermal atomic layer deposition of Ru on itself. The slab was cut from the crystal at rev-vdW-DF2's lattice (a = 2.711, c = 4.276 Å), and is 6.4 Å thick, with its lowest 50% of atoms held. In rev-vdW-DF2's tests of this slab with Cl, CO and an adatom, a finer k-mesh than the energies' moved an energy of adsorption by up to 0.01 eV (0.5%), a wider cell (where the site was the same) by 0.01 eV (0.6%), and more held layers by 0.07 eV (3.3%), where the percentages are of those energies' mean size.", "method": "Plane-wave PAW DFT in our DFT code. rev-vdW-DF2 made the structures and vibrations, from starts that learned potentials proposed, and r²SCAN+rVV10, optB88-vdW and RPBE are single points on those structures. optB88-vdW is close kin to rev-vdW-DF2, so their agreement shows little. RPBE has no dispersion, so it binds large fragments too weakly, to the slab and to each other. A star marks what is adsorbed. Energies are electronic, with no zero-point energy unless they say so. PET-MAD ran with D3 dispersion. The slab is Ru100, with its lowest 50 atoms held, in a cell of 1.59 nm² by 27.5 Å, with a dipole correction. Its k-mesh is 2×2 shifted for structures and 3×3 shifted for energies, which are extrapolated from a Gaussian smearing of 0.2 eV. Each energy had a search for lower electronic states. rev-vdW-DF2's also tested for a magnet, and the other methods have spin only where it found one. In a bond or a structure the slab's atoms are marked (s) and the layer's (l), and z is from the slab's highest atom under the layer alone. Atoms count as bonded within 1.22 times the sum of their covalent radii plus 0.1 Å, and hollows of different stacking aren't told apart. Wavenumbers are with the slab held still, so by the reduced mass the stretch of a bond to one of its atoms is too low, by up to about half where that atom is much the lighter. The layer is held still too, so the stretch of a heavy atom's bond to one of its light atoms can be several times too low. The layer's copies are spectators, and whatever the equation names is added to them. Every structure has that same count, which stay whole on the slab but are arranged anew, and its energy is taken against the layer alone, as its own search arranged it, which needn't be the lowest way. What is added can squeeze the spectators into the rest of a small cell, which can cost more than on a wide face at this coverage. Only a metal atom that is added, bare or in a complex, may bond to spectators, and not if one of its ligands is their like. Any other bond to one counts as another species, and so as another step. Whether such a layer would form, or last at a process's temperature, isn't tested here. Each reactant and product is at its lowest found, in a cell of its own with the whole layer. But Ru(C6H6)(chd)* was sought by landing the free molecule, so a lower form may lie behind a barrier. A path may pass through such a form, and the values still count from the given one.", "the_layer_alone_in_rev-vdW-DF2": {"copies_by_their_bonds": {"C to 1 Ru (×3); C to 2 Ru; H to 1 Ru": 2}}, "search": "The learned potential PET-MAD began 64 scans, tried tops in 48 further arrangements of the spectators, and refined the lowest. DFT tried 2 of its lowest paths, and a lower one may exist. Moves between sites, of the spectators too, are taken to be faster than the step.", "known_errors": ["Against 15 barriers of small molecules on Ru, Rh, Ir and NiAl, derived from measurements (three are those of functionals that match molecular beams, one of them RPBE), the mean absolute error was 0.41 eV (46% of the mean size) in rev-vdW-DF2, 0.50 (55%) in r²SCAN+rVV10, 0.35 (39%) in optB88-vdW and 0.16 (18%) in RPBE. On average rev-vdW-DF2 put the 7 from the gas 0.56 eV (77%) too low, the 5 splittings on the surface 0.29 eV (31%) too low and the 3 recombinations 0.28 eV (22%) too high. In rev-vdW-DF2, 29 differences between them of over 0.2 eV (0.87 on average) were 58% off, and 86% had the right sign. So rev-vdW-DF2 missed our pass mark (0.2 eV and 25%, with differences under 50% off and 85% right in sign). RPBE met it. Trends between faces are barely tested. No measured case had a halogen, a precursor or a large ligand, or was on Mo or a silicide.", "In all 26 whole reactions that were checked against tabulated enthalpies (of metal halides, carbonyls and RuO₄), all four methods put the way from the gaseous precursor to the film too far uphill, by a mean 1.6 to 1.9 eV a molecule (47% to 57% of the mean size). Their spread doesn't show this error, and how it's shared among the steps is unknown.", "That check is of clean faces. Among spectators only two values were checked, water's binding among O on Ru and CO's barrier to burning among O on Rh (with 0.44 of a layer, against the measured 0.5), and the mean absolute error was 0.18 eV (20% of the mean size) in rev-vdW-DF2, 0.33 (37%) in r²SCAN+rVV10, 0.18 (21%) in optB88-vdW and 0.27 (30%) in RPBE. These are too few for a pass.", "A lower arrangement may exist. A fragment that is no step's reactant has seldom had such a start.", "Of 161 random states and tops on covered faces, a search twice as long from another seed found one lower by over 0.1 eV for 29 (18%), by 1.12 eV at most, and only a higher one for 25. It found one for 1 of the 2 that had none.", "In 14 random cases with no spin in the narrower cells, VASP's r²SCAN+rVV10 gave the saddles' heights over their two ends within 0.008 eV of this program's on average (1.0% of their mean size), and 0.04 eV at worst."], "outcome": "On the lowest proposed path DFT couldn't converge this step's saddle, so the barrier is only an estimate, which may be too high or too low. The top is no stationary point: DFT relaxed it with its reacting coordinates held where PET-MAD's path was highest, and with springs on any other bond within the adsorbate that was about to part. Its distances from the slab were held too, as a first relaxation slid away from that point or was otherwise unsound. ", "in_rev-vdW-DF2": {"apart": {"Ru(C6H6)(chd)*": "C to 1 Ru (×5)"}, "at_the_top": {"bonds_to_the_slab_Å": {"C18–Ru(s)": [2.43], "C20–Ru(s)": [2.37], "C24–Ru(s)": [2.16], "C26–Ru(s)": [2.27]}, "own_bonds_Å": {"C2–C4": 1.46, "C4–C6": 1.35, "C6–C8": 1.5, "C8–C11": 1.53, "C2–C14": 1.35, "C11–C14": 1.5, "Ru1–C16": 2.1, "Ru1–C18": 2.07, "C16–C18": 1.46, "Ru1–C20": 2.1, "C18–C20": 1.49, "Ru1–C22": 2.07, "C20–C22": 1.46, "C22–C24": 1.48, "C16–C26": 1.49, "C24–C26": 1.46}, "bader_charge_e": -0.3, "bader_charges_e": {"Ru1": 0.33, "C2": -0.04, "C4": -0.04, "C6": -0.04, "C8": 0.03, "C11": 0.03, "C14": -0.04, "C16": -0.11, "C18": -0.17, "C20": -0.18, "C22": -0.1, "C24": -0.12, "C26": -0.14}, "work_function_eV": {"the_layer_alone": 4.05, "with_it": 3.65}, "wavenumbers_cm-1": "20i 35 37 50 66 76 82 91 100 105 121 161 184 292 303 375 401 415 432 465 478 499 536 547 560 636 736 747 755 766 775 807 835 836 846 855 899 908 909 934 944 949 955 967 985 1026 1051 1063 1090 1121 1135 1162 1210 1233 1251 1298 1301 1303 1314 1339 1347 1351 1377 1387 1400 1565 1631 2722 2756 2862 2957 2967 2992 2998 3008 3018 3024 3043 3050 3066 3074", "to_the_nearest_spectators_Å": ["H17–H(l) 2.22", "H9–H(l) 2.41"]}}, "notes": ["The clean face's top is no saddle.", "The two faces' tops are bound in unlike ways, so their difference includes a change of path.", "In RPBE the reactant lies above the free molecule at this structure, so barriers and rates from that state mean little there."], "run_times": ["a search for a fragment's layers with the learned potential PET-MAD (226 atoms): 4,389 s on 16 vCPUs (AMD EPYC).", "anneals by molecular dynamics, and relaxations with a learned potential, and not DFT (128 atoms): 90 s on one shared H100.", "relaxations with a learned potential, and not DFT (128 atoms): 2 s on one shared H100.", "rev-vdW-DF2 relaxation of a slab in our DFT code, 5 runs (128 atoms): 242 to 510 s each on 16 vCPUs (AMD EPYC, Intel Xeon).", "rev-vdW-DF2 single point on a slab in our DFT code, with a search for lower electronic states, 3 runs (128 atoms): 126 to 1,365 s each on 16 vCPUs (AMD EPYC, Intel Xeon).", "a search for a fragment's poses with the learned potential PET-MAD (127 atoms): 364 s on 16 vCPUs (AMD EPYC).", "a search for a step's saddles with the learned potential PET-MAD, 2 runs (127 to 155 atoms): 5,656 to 9,917 s each on 16 vCPUs (AMD EPYC, Intel Xeon).", "a search for a fragment's poses among spectators with the learned potential PET-MAD (155 atoms): 786 s on 16 vCPUs (AMD EPYC).", "rev-vdW-DF2 search for a saddle and its ends in our DFT code, with the learned potential PET-MAD choosing the steps (155 atoms): 9,639 s on 16 vCPUs (Intel Xeon).", "r²SCAN+rVV10 single point on a slab in our DFT code, with a search for lower electronic states, 2 runs (128 to 155 atoms): 457 to 626 s each on 16 vCPUs (AMD EPYC).", "optB88-vdW single point on a slab in our DFT code, with a search for lower electronic states, 2 runs (128 to 155 atoms): 163 to 220 s each on 16 vCPUs (AMD EPYC, Intel Xeon).", "RPBE single point on a slab in our DFT code, with a search for lower electronic states, 2 runs (128 to 155 atoms): 128 to 214 s each on 16 vCPUs (AMD EPYC, Intel Xeon).", "rev-vdW-DF2 relaxation of a held top in our DFT code, with the learned potential PET-MAD choosing the steps (155 atoms): 243 s on 16 vCPUs (AMD EPYC).", "a run of our DFT code that needed more memory (155 atoms): 569 s on 16 vCPUs (AMD EPYC).", "rev-vdW-DF2 single point on a slab in our DFT code, with a search for lower electronic states (155 atoms): 744 s on 32 vCPUs (AMD EPYC).", "rev-vdW-DF2 force constants of an adsorbate by finite differences in our DFT code, 5 runs (155 atoms): 1,600 to 1,841 s each on 16 vCPUs (AMD EPYC, Intel Xeon)."]}